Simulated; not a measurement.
{"material": "amorphous Hf₇₀Mg₃₀ oxynitride with 31% N", "family": "amorphous high-κ oxides", "design": {"base": "Hf", "second": "Mg", "second_percent": 30, "third": null, "third_percent": 0, "fourth": null, "fourth_percent": 0, "nitrogen": 31}, "nominal_atomic_percent": {"Hf": 28.32, "Mg": 12.14, "N": 18.46, "O": 41.09}, "method": "One cell of this glass, which learned potentials quenched from the melt and DFT then relaxed. One cell's values scatter about the glass's. Springs kept the hot anions from pairing. So fast a quench leaves more disorder than a real glass has, and the composition may really crystallise or unmix. VASP then calculated the cells in r²SCAN+rVV10 at one k-point, without spin. A cell counts as relaxed if no force is over 0.15 eV/Å. A learned potential proposes how the ions follow a strain or a field, and directions in which it slides are pinned. That can leave one cell's modulus a fifth too high. The moduli are Voigt's averages, an upper bound. Neighbours are counted within 1.32 times the cation's usual distance to its three nearest anions, and their means are over the cations. The mean bond length averages each kind of bond's median. The formation energy is from the elements' crystals and molecules, whose runs had their own cutoff and k-meshes, with no correction. The electrons' responses are plain r²SCAN's. The spectrum is of independent electrons on a finer mesh, with the empty bands raised by HSE06's shift. Tauc's line is fitted where α is 30,000 to 200,000 per cm, and no gap is given where it ends well below the cells' lowest transitions. The index is at 633 nm, from ε∞ in a finite field, with that spectrum's dispersion.", "check_against_measurements": {"summary": "Against measurements on dense films and bulk glasses of oxides and oxynitrides, this method's mean error, and its root-mean-square error in a change, were: density 1% low and 5% (45 cases); Young's modulus 18% low and 21% (29 cases); index 1% high and 3% (34 cases); dielectric constant κ 3% low and 37% (76 cases); Tauc gap 13% low and 23% (31 cases, and 1 with no value). Over amorphous materials of all sorts, they were 1% high and 2% for 50 bond lengths, and 1% high and 13% for 53 coordination numbers. No formation energy or thermal conductivity was compared.", "properties": {"density": {"bar": "met", "least_change_taken_as_resolved": "12%"}, "Young's modulus": {"bar": "missed, with an error in a change of 21% (23% among films), against a bar of 11% and 64% for predicting no change", "least_change_taken_as_resolved": "26%"}, "refractive index": {"bar": "missed, with an error in a change of 4.1% among films, against a bar of 3.5% and 19% for predicting no change", "least_change_taken_as_resolved": "7%"}, "dielectric constant κ": {"bar": "missed, with an error in a change of 37% (45% among films), against a bar of 15% and 90% for predicting no change", "least_change_taken_as_resolved": "57%"}, "Tauc gap": {"bar": "missed, with an error in a change of 23%, against a bar of 9% and 39% for predicting no change", "least_change_taken_as_resolved": "26%"}, "mean bond length": {"bar": "missed, with an error in a change of 2.7% among films, against a bar of 2% and 22% for predicting no change", "least_change_taken_as_resolved": "4%"}, "mean coordination number": {"bar": "missed, with an error in a change of 13% (15% among films), against a bar of 10% and 69% for predicting no change", "least_change_taken_as_resolved": "17%"}}}, "atoms_in_the_cell": {"Hf": 28, "Mg": 12, "N": 18, "O": 41}, "density_g_per_cm3": 8.183, "youngs_modulus_gpa": 146.684, "mean_coordination": 5.5, "mean_bond_length_angstrom": 2.097, "formation_energy_ev_per_atom": -2.903, "static_dielectric_constant": 18.736, "refractive_index": 2.196, "tauc_gap_ev": 3.685, "bulk_modulus_gpa": 121.33, "shear_modulus_gpa": 56.482, "electronic_dielectric_constant": 4.594, "hse06_gap_between_levels_at_gamma_ev": 3.865, "failures": [], "structure_from_the_learned_potential": {"cubic_cell_side_angstrom": 10.792, "positions_angstrom": {"Hf": [[4.754, 3.2, 2.491], [3.102, 10.03, 5.954], [4.821, 10.172, 0.005], [0.274, 6.638, 1.332], [8.75, 7.126, 3.589], [7.897, 6.28, 6.797], [10.019, 1.734, 2.356], [1.743, 0.884, 0.534], [4.814, 6.389, 1.229], [4.173, 3.002, 10.095], [10.681, 1.653, 5.458], [5.394, 9.199, 2.971], [5.337, 4.591, 7.606], [5.695, 6.232, 4.493], [7.726, 4.432, 1.738], [5.261, 8.224, 7.508], [10.09, 9.647, 0.832], [8.632, 2.48, 7.652], [0.018, 9.597, 3.946], [2.424, 1.226, 3.535], [0.399, 4.586, 6.937], [7.53, 9.355, 5.473], [7.019, 7.847, 10.103], [5.627, 1.283, 5.594], [1.108, 1.488, 8.264], [7.515, 5.009, 9.577], [9.292, 10.322, 8.596], [1.57, 9.255, 9.365]], "Mg": [[6.265, 0.169, 8.333], [3.292, 3.368, 5.789], [0.04, 7.865, 6.339], [2.602, 7.734, 3.521], [7.125, 2.093, 10.454], [2.78, 6.366, 6.511], [7.033, 1.123, 2.622], [10.478, 3.709, 10.438], [1.594, 4.46, 3.636], [7.949, 3.549, 4.9], [2.398, 5.671, 9.697], [10.557, 6.915, 9.054]], "N": [[9.362, 8.474, 5.058], [8.512, 3.743, 0.011], [10.154, 0.9, 7.256], [10.17, 8.32, 2.422], [7.982, 1.112, 8.954], [7.574, 4.363, 7.463], [4.499, 5.387, 5.911], [2.859, 10.071, 10.7], [4.477, 7.27, 3.14], [7.769, 5.621, 4.726], [5.733, 9.218, 9.237], [5.164, 10.28, 6.597], [6.433, 7.714, 5.867], [6.785, 6.024, 0.466], [0.286, 0.066, 9.907], [0.487, 8.13, 10.689], [0.779, 0.062, 2.23], [6.147, 6.52, 8.397]], "O": [[10.552, 3.311, 8.515], [0.759, 2.524, 3.712], [5.918, 2.382, 3.918], [5.976, 3.635, 9.48], [3.57, 1.224, 5.204], [4.027, 4.275, 0.843], [6.547, 10.589, 4.179], [8.57, 9.188, 10.332], [2.313, 2.193, 9.769], [7.888, 9.541, 7.413], [5.625, 8.397, 0.965], [3.31, 1.674, 1.713], [3.529, 9.81, 3.812], [6.383, 2.677, 1.36], [10.739, 8.728, 8.055], [3.302, 8.197, 7.038], [7.56, 1.832, 6.056], [9.937, 6.17, 6.811], [3.604, 4.394, 8.742], [9.785, 3.431, 5.854], [1.685, 5.044, 5.492], [8.746, 0.462, 1.509], [3.445, 6.852, 10.748], [7.141, 8.151, 3.314], [5.577, 0.009, 1.773], [5.793, 4.927, 2.77], [8.617, 6.686, 9.108], [0.38, 2.491, 0.942], [9.618, 0.511, 4.186], [4.95, 2.729, 6.848], [9.373, 5.703, 2.133], [1.314, 0.179, 5.01], [3.172, 3.29, 3.774], [1.428, 6.09, 8.0], [2.179, 10.666, 7.699], [1.439, 8.385, 4.993], [0.558, 5.415, 10.528], [1.518, 2.645, 6.62], [5.206, 1.183, 9.903], [8.547, 2.969, 3.056], [1.614, 6.182, 2.69]]}}, "structure_relaxed_by_dft": {"cubic_cell_side_angstrom": 10.794, "positions_angstrom": {"Hf": [[4.739, 3.215, 2.488], [3.07, 10.031, 5.975], [4.839, 10.177, 10.775], [0.272, 6.637, 1.339], [8.743, 7.132, 3.581], [7.909, 6.292, 6.803], [10.025, 1.728, 2.356], [1.762, 0.888, 0.537], [4.815, 6.399, 1.225], [4.19, 3.002, 10.101], [10.685, 1.652, 5.461], [5.389, 9.236, 2.941], [5.337, 4.609, 7.622], [5.692, 6.276, 4.482], [7.716, 4.436, 1.769], [5.244, 8.213, 7.503], [10.11, 9.643, 0.819], [8.628, 2.467, 7.657], [0.01, 9.604, 3.952], [2.455, 1.186, 3.546], [0.391, 4.572, 6.945], [7.528, 9.374, 5.464], [7.014, 7.838, 10.089], [5.606, 1.286, 5.585], [1.089, 1.49, 8.295], [7.552, 4.997, 9.596], [9.3, 10.301, 8.594], [1.608, 9.237, 9.345]], "Mg": [[6.278, 0.151, 8.317], [3.264, 3.36, 5.804], [0.04, 7.863, 6.339], [2.579, 7.747, 3.496], [7.131, 2.092, 10.464], [2.755, 6.383, 6.515], [7.036, 1.144, 2.619], [10.48, 3.707, 10.457], [1.603, 4.433, 3.637], [7.958, 3.55, 4.917], [2.393, 5.638, 9.715], [10.577, 6.915, 9.075]], "N": [[9.361, 8.469, 5.058], [8.513, 3.729, 0.045], [10.15, 0.895, 7.265], [10.176, 8.314, 2.416], [7.987, 1.099, 8.958], [7.579, 4.368, 7.459], [4.521, 5.483, 5.944], [2.875, 10.078, 10.692], [4.467, 7.308, 3.136], [7.761, 5.615, 4.701], [5.745, 9.212, 9.225], [5.159, 10.26, 6.581], [6.462, 7.716, 5.88], [6.798, 6.018, 0.475], [0.312, 0.059, 9.907], [0.509, 8.128, 10.687], [0.775, 0.056, 2.231], [6.166, 6.532, 8.423]], "O": [[10.548, 3.314, 8.53], [0.763, 2.507, 3.713], [5.9, 2.364, 3.899], [5.991, 3.652, 9.484], [3.546, 1.222, 5.254], [4.022, 4.295, 0.84], [6.517, 10.591, 4.169], [8.585, 9.171, 10.325], [2.326, 2.197, 9.774], [7.888, 9.54, 7.404], [5.628, 8.398, 0.957], [3.319, 1.683, 1.722], [3.504, 9.883, 3.768], [6.359, 2.692, 1.354], [10.755, 8.724, 8.051], [3.255, 8.218, 7.11], [7.544, 1.814, 6.063], [9.945, 6.161, 6.774], [3.607, 4.38, 8.745], [9.774, 3.424, 5.861], [1.697, 5.017, 5.501], [8.752, 0.462, 1.501], [3.463, 6.861, 10.718], [7.12, 8.159, 3.336], [5.608, 0.031, 1.735], [5.771, 4.953, 2.769], [8.636, 6.672, 9.075], [0.383, 2.477, 0.936], [9.607, 0.498, 4.193], [4.956, 2.775, 6.808], [9.376, 5.699, 2.139], [1.306, 0.166, 5.011], [3.187, 3.277, 3.799], [1.42, 6.064, 8.014], [2.17, 10.687, 7.698], [1.471, 8.393, 5.011], [0.552, 5.415, 10.54], [1.502, 2.638, 6.634], [5.211, 1.187, 9.876], [8.535, 2.951, 3.065], [1.622, 6.171, 2.693]]}}, "run_times": ["melt and quench on the learned potential PET-MAD-S 1.6 (with VASP's single points, to correct its pressure), 6 runs (96 to 99 atoms): 3,506 to 8,001 s each on 4 vCPUs (AMD EPYC, Intel Xeon).", "r²SCAN+rVV10 relaxation in VASP, 6 runs (96 to 99 atoms): 360 to 740 s each on 16 vCPUs (AMD EPYC, Intel Xeon).", "r²SCAN response to a field in VASP, 4 runs (96 to 99 atoms): 803 to 1,455 s each on 16 vCPUs (AMD EPYC, Intel Xeon).", "r²SCAN+rVV10 force constants in VASP, 4 runs (96 to 99 atoms): 467 to 797 s each on 16 vCPUs (AMD EPYC, Intel Xeon).", "r²SCAN+rVV10 elastic constants in VASP, 6 runs (96 to 99 atoms): 842 to 3,415 s each on 16 vCPUs (AMD EPYC, Intel Xeon).", "HSE06 levels in VASP, 4 runs (96 to 99 atoms): 194 to 282 s each on 16 vCPUs (AMD EPYC, Intel Xeon).", "r²SCAN optical spectrum in VASP, 4 runs (96 to 99 atoms): 539 to 571 s each on 16 vCPUs (AMD EPYC, Intel Xeon)."]}